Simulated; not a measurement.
{"material": "amorphous SiO₂/largely crystalline HfO₂ with an oxide layer of 50% Gd and 50% La, at 10.9×10¹⁴ cations/cm²", "family": "thinner and thicker dipole layers between amorphous silica and largely crystalline hafnia", "design": {"dopant": "Gd", "codopant": "La", "share": 50, "cations": 12}, "added_cations_1e14_per_cm2": {"Gd": 5.44, "La": 5.44}, "method": "Learned potentials made this structure. NEP89 quenched the two films, and PET-MAD relaxed them, and then, with every mass set to 25 u, melted the middle of the stack at 5000 K, held it at 3200 K for 4.5 ps, cooled it to 1400 K in 9 ps and then to 100 K, and relaxed it. r²SCAN in VASP at 420 eV (PAW, Γ point, dipole correction) then relaxed it for up to 12 steps, towards 0.12 eV/Å. Atoms tagged 0 stayed where the potentials put them, and those tagged 2 moved as one body. A threshold shift is the vacuum step of a blank, which is the same stack with a layer of HfO₂, less this stack's. The learned potential is poor for open 4f shells, so it melted Y in place of Gd, and only the DFT relaxation tells the two apart. There Gd is trivalent, with its 4f electrons held in the core, so their levels are left out of the gap. Our DFT code has no PAW file of Eu, Gd or Yb with 4f in the core, so VASP calculated these cells. The undoped ones are our DFT code's. The blank's layer has as many cations as this one. What HSE06 adds to the blank is taken from a blank with eight. No cell was tested for whether bonds still join the silica to the hafnia.", "check_against_measurements": "At this dose the method failed its check. With La, Al and Y, mean shifts from the blank were 0.37 V off, where predicting no shift gives 0.29, though the three came out in the measured order. From the stack with no layer, which wasn't the check's zero, they were 0.20 V off. The measured values were interpolated or scaled from other doses, and the other elements and quantities are unchecked at this one. Measured with Gd alone, in other stacks: about −0.35 V from a cap of unknown dose, though +0.11 V without the gate's silicon overlayer (Caraveo-Frescas et al., Applied Physics Letters, 2012). Measured with La alone, in other stacks: −55 mV for each 10¹⁴/cm² (Suarez-Segovia et al., IEEE Electron Device Letters), and −0.35 V from a cap of unknown dose (Sato et al., VLSI Symposium 2008).", "limits": "There is no silicon channel, gate metal or fixed charge, and the layer was put at the interface by hand. The potentials have no explicit long-range electrostatics. PET-MAD's energies favour large dipoles more than r²SCAN's do, so it probably exaggerates differences between layers. The slab's free faces can set its gap. The melt's height is fixed by an assumed volume for each oxide, which the added thickness mostly repeats.", "note": "This is one small glass. Its step scatters from glass to glass by 0.6 to 1.2 V, depending on the layer, so only the mean of many is a prediction. A state's shares are of its weight inside VASP's PAW spheres, and another division would give other shares.", "zero_of_the_shifts": "The blank only adds HfO₂ to HfO₂, which should shift nothing, yet its vacuum step lies 0.41 ± 0.05 V from that of the stack with no layer, for an unknown cause. So the zero of these shifts is unsure by about that much, and those from the blank were mostly more negative than the measured ones.", "threshold_shift_of_all_cells_V": {"mean": -0.717, "standard_error": 0.077, "cells": 127, "mean_from_the_stack_with_no_layer": -0.307}, "r2SCAN": {"vacuum_step_hafnia_less_silica_eV": -0.799, "slab_gap_eV": 4.099, "highest_filled_state_shares": {"O": 0.81, "Si": 0.0, "Hf": 0.01, "Gd": 0.03, "La": 0.14}, "lowest_empty_state_shares": {"O": 0.21, "Si": 0.0, "Hf": 0.22, "Gd": 0.17, "La": 0.4}, "threshold_shift_V": -1.123, "largest_force_left_eV_per_angstrom": 0.284, "dopants": {"Gd": {"effective_coordination_number": 5.27, "oxygen_bond_angstrom": 2.268, "share_of_its_oxygens_on_Si": 0.27, "share_of_its_oxygens_on_Hf": 0.7}, "La": {"effective_coordination_number": 4.95, "oxygen_bond_angstrom": 2.403, "share_of_its_oxygens_on_Si": 0.43, "share_of_its_oxygens_on_Hf": 0.43}}, "Si_O_Si_bridges": 43, "oxygens_on_one_Si": 11, "O_O_bonds": 0}, "structure_from_the_learned_potentials": {"cell_angstrom": [10.5, 10.5, 31.0], "elements": "O O O O O O Si O Si Si Si O O O O O Si Si Si O O O O O O Si Si Si O O O Si O O O O Si O O O O Si O O O O Si Si O O Si Si O O Si O O O O O Si Si Si Si O O O Si O O O Si O O Hf O O Hf Hf Hf O O O Hf O O O O Hf O O O Hf O O Hf O O O O Hf O Hf O O Hf O O O O O O Hf Hf Hf O Hf Hf O O O Hf Hf O Hf O O O Hf O Hf O O O O O O O O Hf Hf O O Hf O O O O O Gd Gd La O Gd La O O Gd La La Gd O O O La O O O O O Gd O La O", "tags": "010001100100101110101101100111011110100001101111011100001100000110101010222211121121122122122121222111221222211122111111122211121211212121222211111111111111111111111111111111", "positions_angstrom": [[2.609, 7.785, 8.413], [8.378, 4.796, 11.53], [5.663, 5.964, 8.63], [4.306, 8.141, 6.464], [8.296, 1.01, 6.301], [9.871, 0.308, 10.81], [8.549, 3.146, 11.169], [8.242, 5.737, 7.624], [5.286, 4.387, 8.563], [8.178, 7.266, 14.1], [10.488, 8.053, 6.578], [6.395, 3.799, 7.554], [1.658, 0.708, 11.982], [2.153, 3.563, 5.844], [5.234, 3.625, 9.999], [1.444, 9.584, 9.826], [1.91, 5.758, 11.194], [8.825, 5.439, 6.138], [1.283, 8.065, 9.271], [3.838, 4.085, 7.901], [5.271, 1.019, 10.563], [3.468, 6.166, 11.436], [0.274, 1.742, 6.134], [6.908, 2.917, 11.841], [7.175, 6.058, 14.573], [6.728, 1.001, 6.631], [0.624, 3.317, 6.378], [4.708, 6.265, 12.464], [7.807, 6.863, 9.895], [8.243, 2.146, 9.887], [6.477, 1.127, 8.259], [5.966, 0.132, 9.389], [1.195, 5.377, 12.574], [7.507, 10.095, 9.776], [4.449, 2.648, 12.491], [6.797, 8.0, 7.648], [0.896, 3.375, 9.503], [1.538, 8.068, 6.06], [9.853, 0.628, 8.329], [2.889, 5.972, 6.389], [6.051, 10.086, 6.207], [1.377, 0.034, 13.505], [1.42, 1.817, 9.686], [4.785, 4.361, 5.484], [2.523, 3.529, 14.182], [1.949, 4.432, 10.186], [4.092, 3.492, 13.88], [0.996, 0.462, 10.514], [9.567, 6.902, 5.84], [10.176, 3.495, 10.565], [8.783, 0.64, 9.624], [7.639, 6.238, 11.374], [9.976, 4.324, 5.809], [4.895, 9.647, 8.529], [7.15, 6.618, 8.442], [6.222, 2.207, 5.647], [2.788, 10.168, 14.184], [1.159, 7.006, 10.472], [7.487, 4.775, 5.375], [0.604, 3.731, 7.933], [3.409, 4.463, 6.367], [5.507, 8.925, 7.21], [6.265, 3.812, 5.933], [5.479, 2.542, 11.198], [5.202, 7.65, 19.377], [0.049, 7.833, 8.23], [9.164, 2.445, 12.54], [2.859, 7.511, 6.829], [8.271, 7.246, 12.464], [9.984, 9.557, 6.229], [6.059, 6.02, 11.626], [9.77, 0.587, 6.722], [8.898, 3.636, 23.611], [1.905, 8.887, 23.618], [7.148, 10.3, 24.096], [3.648, 1.241, 25.625], [0.168, 4.804, 22.057], [3.507, 3.216, 17.022], [1.778, 3.799, 21.316], [5.4, 2.388, 25.199], [3.777, 2.458, 18.78], [6.87, 0.064, 12.718], [3.654, 8.932, 25.576], [5.701, 9.112, 17.986], [7.405, 9.922, 17.47], [1.901, 6.165, 23.808], [7.151, 6.491, 25.62], [8.835, 10.116, 19.953], [7.15, 5.05, 24.095], [1.901, 3.637, 23.614], [8.621, 1.996, 21.309], [5.403, 3.634, 23.612], [3.65, 10.3, 24.099], [3.457, 7.558, 21.228], [8.9, 8.885, 23.614], [0.571, 2.288, 16.057], [0.152, 6.491, 25.622], [5.399, 0.913, 23.81], [7.15, 1.242, 25.621], [8.894, 5.033, 19.639], [9.016, 3.91, 21.362], [1.577, 3.981, 16.958], [8.899, 2.388, 25.196], [3.652, 3.683, 25.57], [4.103, 5.156, 17.367], [1.902, 7.636, 25.2], [1.901, 0.915, 23.81], [0.15, 1.243, 25.623], [3.652, 6.489, 25.621], [3.612, 4.657, 21.822], [0.113, 3.133, 20.124], [3.752, 10.058, 21.865], [0.15, 10.302, 24.099], [3.651, 5.05, 24.094], [8.936, 8.795, 21.491], [4.916, 8.906, 16.13], [5.398, 3.772, 21.476], [0.075, 4.628, 18.462], [7.276, 7.644, 21.106], [2.25, 1.91, 20.987], [10.364, 6.315, 17.437], [5.401, 7.637, 25.196], [1.9, 2.388, 25.198], [0.15, 8.933, 25.574], [5.322, 8.668, 21.384], [5.354, 1.882, 21.039], [7.168, 4.68, 21.91], [8.9, 0.912, 23.808], [1.842, 8.772, 21.457], [5.399, 8.885, 23.611], [3.722, 0.802, 19.959], [7.106, 10.021, 22.045], [5.401, 6.162, 23.806], [9.675, 3.148, 17.37], [7.148, 8.934, 25.571], [1.92, 10.024, 19.858], [7.15, 3.684, 25.572], [0.124, 7.806, 21.043], [0.147, 3.684, 25.569], [0.15, 5.052, 24.096], [8.901, 7.637, 25.199], [8.901, 6.164, 23.808], [0.165, 10.179, 22.023], [7.176, 0.942, 20.432], [0.635, 1.354, 14.19], [10.308, 0.514, 16.882], [9.586, 6.997, 14.861], [4.595, 5.048, 13.59], [0.198, 9.464, 13.52], [0.195, 0.943, 20.27], [8.25, 1.397, 17.2], [8.974, 8.255, 16.856], [1.774, 5.009, 19.658], [7.073, 6.223, 19.462], [7.906, 3.723, 14.183], [5.463, 4.86, 19.83], [5.625, 10.072, 19.941], [0.785, 3.192, 12.808], [2.503, 9.647, 16.536], [1.081, 5.872, 15.22], [3.686, 6.006, 19.49], [3.972, 10.258, 18.152], [7.773, 8.754, 14.657], [10.245, 3.801, 14.676], [4.974, 6.578, 15.738], [6.98, 7.288, 17.512], [8.02, 1.674, 15.063], [2.623, 7.348, 15.957], [7.11, 2.03, 18.849], [4.842, 3.075, 15.269], [8.793, 0.233, 13.492], [2.407, 1.571, 16.43], [5.285, 9.837, 13.85], [4.775, 7.578, 13.374]]}, "structure_after_r2SCAN": {"cell_angstrom": [10.5, 10.5, 31.0], "elements": "O O O O O O Si O Si Si Si O O O O O Si Si Si O O O O O O Si Si Si O O O Si O O O O Si O O O O Si O O O O Si Si O O Si Si O O Si O O O O O Si Si Si Si O O O Si O O O Si O O Hf O O Hf Hf Hf O O O Hf O O O O Hf O O O Hf O O Hf O O O O Hf O Hf O O Hf O O O O O O Hf Hf Hf O Hf Hf O O O Hf Hf O Hf O O O Hf O Hf O O O O O O O O Hf Hf O O Hf O O O O O Gd Gd La O Gd La O O Gd La La Gd O O O La O O O O O Gd O La O", "tags": "010001100100101110101101100111011110100001101111011100001100000110101010222211121121122122122121222111221222211122111111122211121211212121222211111111111111111111111111111111", "positions_angstrom": [[2.609, 7.785, 8.413], [8.43, 4.76, 11.43], [5.663, 5.964, 8.63], [4.306, 8.141, 6.464], [8.296, 1.01, 6.301], [9.904, 0.283, 10.803], [8.592, 3.112, 11.177], [8.242, 5.737, 7.624], [5.286, 4.387, 8.563], [8.316, 7.132, 14.007], [10.488, 8.053, 6.578], [6.395, 3.799, 7.554], [1.731, 0.691, 11.944], [2.153, 3.563, 5.844], [5.279, 3.609, 9.986], [1.462, 9.538, 9.838], [1.984, 5.717, 11.147], [8.825, 5.439, 6.138], [1.28, 8.028, 9.279], [3.838, 4.085, 7.901], [5.305, 1.009, 10.561], [3.529, 6.207, 11.308], [0.274, 1.742, 6.134], [6.966, 2.887, 11.853], [7.276, 5.932, 14.429], [6.728, 1.001, 6.631], [0.624, 3.317, 6.378], [4.751, 6.266, 12.366], [7.829, 6.87, 9.87], [8.262, 2.116, 9.897], [6.477, 1.127, 8.259], [5.983, 0.119, 9.388], [1.36, 5.28, 12.556], [7.529, 10.069, 9.738], [4.482, 2.643, 12.442], [6.797, 8.0, 7.648], [0.93, 3.34, 9.487], [1.538, 8.068, 6.06], [9.853, 0.628, 8.329], [2.889, 5.972, 6.389], [6.051, 10.086, 6.207], [1.501, -0.098, 13.44], [1.457, 1.776, 9.647], [4.785, 4.361, 5.484], [2.644, 3.405, 14.235], [2.006, 4.379, 10.156], [4.194, 3.488, 13.83], [1.034, 0.432, 10.491], [9.567, 6.902, 5.84], [10.224, 3.428, 10.551], [8.799, 0.617, 9.623], [7.691, 6.19, 11.324], [9.976, 4.324, 5.809], [4.895, 9.647, 8.529], [7.15, 6.618, 8.442], [6.222, 2.207, 5.647], [2.904, 10.023, 14.112], [1.16, 6.931, 10.446], [7.487, 4.775, 5.375], [0.604, 3.731, 7.933], [3.409, 4.463, 6.367], [5.507, 8.925, 7.21], [6.265, 3.812, 5.933], [5.544, 2.529, 11.184], [5.525, 7.508, 19.293], [0.049, 7.833, 8.23], [9.244, 2.404, 12.535], [2.859, 7.511, 6.829], [8.372, 7.2, 12.377], [9.984, 9.557, 6.229], [6.112, 5.963, 11.573], [9.77, 0.587, 6.722], [9.236, 3.436, 23.432], [2.243, 8.688, 23.439], [7.487, 10.101, 23.918], [3.987, 1.042, 25.447], [0.499, 4.596, 21.905], [3.844, 3.126, 16.964], [2.097, 3.583, 21.178], [5.738, 2.188, 25.02], [4.141, 2.364, 18.705], [6.954, -0.066, 12.614], [3.992, 8.733, 25.398], [6.006, 8.947, 17.879], [7.711, 9.728, 17.369], [2.24, 5.966, 23.63], [7.489, 6.292, 25.442], [9.137, 9.906, 19.768], [7.488, 4.851, 23.916], [2.239, 3.438, 23.435], [8.934, 1.79, 21.152], [5.741, 3.434, 23.434], [3.988, 10.1, 23.921], [3.776, 7.428, 21.134], [9.238, 8.685, 23.436], [0.957, 2.205, 16.002], [0.49, 6.292, 25.444], [5.737, 0.714, 23.632], [7.489, 1.043, 25.442], [9.234, 4.827, 19.547], [9.346, 3.688, 21.231], [1.917, 3.865, 16.916], [9.237, 2.189, 25.018], [3.99, 3.483, 25.392], [4.427, 5.044, 17.3], [2.241, 7.437, 25.022], [2.239, 0.715, 23.631], [0.488, 1.043, 25.445], [3.99, 6.29, 25.443], [3.943, 4.455, 21.647], [0.448, 2.937, 20.004], [4.086, 9.91, 21.71], [0.488, 10.102, 23.92], [3.989, 4.851, 23.916], [9.279, 8.626, 21.333], [5.151, 8.762, 16.057], [5.735, 3.575, 21.319], [0.391, 4.465, 18.382], [7.607, 7.481, 21.0], [2.585, 1.708, 20.803], [10.585, 6.121, 17.334], [5.739, 7.438, 25.018], [2.239, 2.188, 25.02], [0.488, 8.734, 25.396], [5.649, 8.502, 21.24], [5.709, 1.688, 20.908], [7.497, 4.477, 21.755], [9.238, 0.712, 23.63], [2.166, 8.626, 21.301], [5.737, 8.686, 23.433], [4.087, 0.656, 19.843], [7.459, 9.854, 21.888], [5.739, 5.963, 23.628], [10.027, 2.996, 17.286], [7.486, 8.734, 25.392], [2.288, 9.808, 19.658], [7.489, 3.485, 25.394], [0.465, 7.65, 20.878], [0.486, 3.485, 25.391], [0.488, 4.853, 23.917], [9.239, 7.438, 25.021], [9.239, 5.964, 23.63], [0.497, 10.009, 21.835], [7.507, 0.743, 20.285], [0.787, 1.195, 14.198], [10.818, 0.418, 16.978], [9.723, 6.76, 14.734], [4.518, 5.077, 13.501], [0.334, 9.329, 13.32], [0.53, 0.725, 19.96], [8.627, 1.208, 17.136], [9.225, 8.016, 16.75], [2.067, 4.828, 19.567], [7.421, 6.043, 19.343], [8.113, 3.586, 14.291], [5.805, 4.681, 19.705], [5.971, 9.895, 19.805], [0.938, 3.054, 12.745], [2.705, 9.56, 16.575], [1.307, 5.744, 15.128], [3.995, 5.839, 19.437], [4.336, 10.176, 18.044], [7.966, 8.616, 14.59], [10.47, 3.657, 14.666], [5.161, 6.482, 15.641], [7.212, 7.114, 17.362], [8.142, 1.473, 15.027], [2.777, 7.263, 15.972], [7.456, 1.895, 18.74], [5.093, 3.134, 15.147], [8.896, 0.078, 13.392], [2.806, 1.49, 16.318], [5.381, 9.781, 13.815], [4.867, 7.579, 13.268]]}, "run_times": ["melt and quench of 2 cells with the learned potential PET-MAD, 64 runs (174 atoms): 2,532 to 4,941 s each on 4 vCPUs (AMD EPYC, Intel Xeon).", "r²SCAN relaxation in VASP, 127 runs (174 atoms): 2,236 to 8,205 s each on 16 vCPUs (AMD EPYC, Intel Xeon).", "HSE06 single point in VASP, 4 runs (174 atoms): 1,864 to 2,504 s each on 16 vCPUs (AMD EPYC, Intel Xeon)."]}